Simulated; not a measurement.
{"formula": "SmCo3P2", "space_group": "Pmmn", "property": "electric field gradients and quadrupole couplings", "method": {"name": "r²SCAN", "program": "our DFT code", "known_error": "In our tests on 74 crystals, none a known magnet or with a U, 83 quadrupole couplings lay typically 10% from the measured ones, but small ones can be far off, and in four salts with nearly degenerate d orbitals Fe's Mössbauer splittings were mostly 1.6 to 3 times too large."}, "notes": ["The gradients are for atoms at rest. Vzz is the tensor's principal value of largest size. A coupling is the size of eQVzz/h, for the isotope's tabulated quadrupole moment Q (Stone, IAEA, INDC(NDS)-0833, 2021). A site's number counts its element's sites in the structure's order.", "The gradients are those of the magnetic state, whose order, uneven filling of the orbitals or slight distortion can give a site a gradient or an asymmetry that the structure's symmetry forbids. Where it makes a site's atoms differ, the largest is given. An NQR line leaves out the hyperfine field of that order, which would split it.", "In our tests on five metals of lanthanides with 4f in the core, each relaxed in both codes, our DFT code's and VASP's gradients at atoms other than the lanthanide and Pt differed by up to a quarter, and small ones and their asymmetries by more.", "Any hyperfine field from the 4f moments of Sm is left out.", "The remaining notes are on the crystal's structure and ground state.", "Sm is calculated as trivalent, with its 4f electrons held in the core, so their moment and levels are left out. Its PAW file is pslibrary's, regenerated with an added f projector that was set by agreement with VASP.", "r²SCAN puts the magnetic metals Cr, Fe and Co too low in energy beside many of their compounds, so one that has been made can seem unstable, most of all where that element is among its competing phases.", "r²SCAN can give a metal moments that are too large, or that the real one lacks, and can choose the wrong order."], "caution": "Some of these results are doubtful; see the notes after them.", "values": {"sites": {"Sm1": {"Vzz_1e21_V_per_m2": null}, "Sm2": {"Vzz_1e21_V_per_m2": null}, "Co1": {"Vzz_1e21_V_per_m2": 1.68, "asymmetry": 0.56, "Vzz_axis": "along a", "isotope": "59Co", "quadrupole_coupling_size_MHz": 17.1, "highest_NQR_line_MHz": 3.54}, "Co2": {"Vzz_1e21_V_per_m2": -2.89, "asymmetry": 0.05, "Vzz_axis": "along c (towards a neighbouring P)", "isotope": "59Co", "quadrupole_coupling_size_MHz": 29.3, "highest_NQR_line_MHz": 6.28}, "Co3": {"Vzz_1e21_V_per_m2": 8.82, "asymmetry": 0.01, "Vzz_axis": "along a", "isotope": "59Co", "quadrupole_coupling_size_MHz": 89.5, "highest_NQR_line_MHz": 19.2}, "Co4": {"Vzz_1e21_V_per_m2": -2.56, "asymmetry": 0.37, "Vzz_axis": "at 54° to its shortest bond (to P)", "isotope": "59Co", "quadrupole_coupling_size_MHz": 26.0, "highest_NQR_line_MHz": 5.49}, "Co5": {"Vzz_1e21_V_per_m2": -2.52, "asymmetry": 0.98, "isotope": "59Co", "quadrupole_coupling_size_MHz": 25.6, "highest_NQR_line_MHz": 4.91}, "Co6": {"Vzz_1e21_V_per_m2": -2.63, "asymmetry": 0.64, "Vzz_axis": "at 36° to its shortest bond (to P)", "isotope": "59Co", "quadrupole_coupling_size_MHz": 26.7, "highest_NQR_line_MHz": 5.48}, "P1": {"Vzz_1e21_V_per_m2": 1.63, "asymmetry": 0.09}, "P2": {"Vzz_1e21_V_per_m2": -1.93, "asymmetry": 0.57}, "P3": {"Vzz_1e21_V_per_m2": -3.11, "asymmetry": 0.35}, "P4": {"Vzz_1e21_V_per_m2": 1.45, "asymmetry": 0.06}}}, "structure": {"origin_choice": 2, "cell": {"a": 3.741, "b": 10.478, "c": 12.243}, "sites": [["Sm", "2a", 0.25, 0.25, 0.0199], ["Sm", "4e", 0.25, 0.0662, 0.2934], ["Co", "2a", 0.25, 0.25, 0.4861], ["Co", "2b", 0.25, 0.75, 0.348], ["Co", "2b", 0.25, 0.75, 0.7966], ["Co", "4e", 0.25, 0.1329, 0.7872], ["Co", "4e", 0.25, 0.5473, 0.0706], ["Co", "4e", 0.25, 0.5835, 0.5046], ["P", "2b", 0.25, 0.75, 0.1608], ["P", "2b", 0.25, 0.75, 0.6164], ["P", "4e", 0.25, 0.0973, 0.6037], ["P", "4e", 0.25, 0.556, 0.8866]], "relaxed_in": "r²SCAN", "starting_structure": "a calculated one from the Materials Project"}, "ground_state": {"method": "r²SCAN", "program": "our DFT code", "energy_above_hull_meV_per_atom": 16, "magnetic_order_without_4f_moments": "ferrimagnetic"}, "notes_on_the_results": {"notes": ["In 10²¹ V/m², Vzz comes out as −1.8 (asymmetry 0.39) at Sm1 and +4.01 (asymmetry 0.78) at Sm2. That isn't given as a value, since the 4f electrons are frozen as a round shell, which leaves out their own gradient.", "By Löwdin's projections, Co2's d orbitals hold 7.86 electrons, and dxy + dx²−y² − (dxz + dyz)/2 − dz² is −0.01, with z along the axis of Vzz; Co3's d orbitals hold 8.03 electrons, and dxy + dx²−y² − (dxz + dyz)/2 − dz² is −0.12, with z along the axis of Vzz; Co6's d orbitals hold 8.00 electrons, and dxy + dx²−y² − (dxz + dyz)/2 − dz² is −0.11, with z along the axis of Vzz. These counts move charge from anions to cations, so they compare only between sites with like neighbours, and to about 0.03 electron. A positive imbalance makes Vzz more positive, but uneven p orbitals, which aren't counted, often outweigh it.", "At P1, P2, P3 and P4, a coarser mesh of k-points may change the gradient by up to a quarter, or by 0.04 × 10²¹ V/m² where it is small.", "Where the asymmetry is near 1, Vzz's sign and axis say little."]}, "run_times": {"this_property": ["Our DFT code, r²SCAN single point with electric field gradients, 2 runs (36 atoms, spin-polarised): 2.0 min (126 k-points) and 4.3 min (240 k-points) on 16 vCPUs (AMD EPYC).", "Our DFT code, r²SCAN single point (36 atoms, 224 k-points, spin-polarised): 4.8 min on 16 vCPUs (AMD EPYC).", "Together these used 3.0 vCPU-hours."]}}